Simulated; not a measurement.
{"property": "capture of carriers at a defect's level", "host": "Hf₀.₅Zr₀.₅O₂ in hafnia's polar orthorhombic form, with Hf and Zr in alternate (001) planes", "formula": "HfZrO4", "space_group": "Pc", "defect": "Al on a site of Zr next to Si on a site of Hf", "symbol": "Al_Zr–Si_Hf", "level": "(+1/0)", "series": ["Capture at the levels of Al_Zr–Si_Hf in Hf₀.₅Zr₀.₅O₂ in hafnia's polar orthorhombic form, with Hf and Zr in alternate (001) planes", "Capture at the (+1/0) level of Al_Zr in Hf₀.₅Zr₀.₅O₂ in hafnia's polar orthorhombic form, with Hf and Zr in alternate (001) planes, alone and with a neighbouring defect", "Capture at the (+1/0) level of Si_Hf in Hf₀.₅Zr₀.₅O₂ in hafnia's polar orthorhombic form, with Hf and Zr in alternate (001) planes, alone and with a neighbouring defect"], "method": "Every value is calculated by DFT, and not measured, in our plane-wave PAW DFT code. Each is under its method's name: the screened hybrid HSE06; DD-r²SCAN, which is r²SCAN with a share of 1/ε∞ = 0.205 of unscreened exact exchange; the middle-range hybrid HISS; or plain r²SCAN, whose gap is too narrow. The cell has 144 sites, on r²SCAN's lattice, with one mean-value k-point and smooth cutoffs centred on 510 eV (HSE06 and HISS) and 540 eV (DD-r²SCAN and r²SCAN). Each charge's start came from a search of many sites, shapes and spins in r²SCAN and HSE06, on an earlier build. HSE06 relaxed those starts. To find two states that a downhill path joins, one charge's structure is then given the other charge and relaxed. Each method relaxed both states at those spins, and followed each along the line through the minima, with closed shells kept unpolarised. Lower electronic states were searched for at both minima's structures, and not at the other points. The points take a looser SCF tolerance than the default, which moved a test's energy by under 0.2 meV. Where the carrier leaves its orbital on the defect, the difference of the two curves is extended as a straight line. Levels have Kumagai and Oba's correction (Phys. Rev. B 89, 195205), and count from that method's own band edges. The ions beyond the cell are added, as a second vibration that a point charge displaces, to the relaxation energies, Huang–Rhys factors, light, barriers and cross-sections. Cross-sections follow Alkauskas, Yan and Van de Walle (Phys. Rev. B 90, 075202), on each method's anharmonic curves. All take HSE06's electron–phonon coupling with the bands within 26 meV of the edge, uncorrected for the cell's charge, and a point charge's Sommerfeld factor at HSE06's harmonic mean mass. That analysis is by our own code. There is no spin–orbit coupling, dispersion term, vibrational entropy or narrowing of the gap by vibrations.", "lab_check": {"result": "This kind missed most of the marks that were set before it was compared with measurements. Only its levels passed. The figures are HSE06's, mostly for Si, Ge and GaN, and no gate oxide or silicon nitride was checked.", "levels": "Passed in HSE06 and DD-r²SCAN, and missed in the other two. 55 of 57 were found, and missed by 0.13 eV on average (10% of the gap), and by up to 0.67. DD-r²SCAN's missed by 0.13, HISS's by 0.18 and r²SCAN's by 0.28. Differences within a host missed by 0.14 eV, which is 90% of their mean size, though those over 0.2 eV had the right sign in 93% of pairs. The only three in oxides (Ga₂O₃ and ZnO) were all about 0.4 eV too shallow (34 to 71% of their depth). HSE06's gaps of GaN and AlN are 8% too narrow, and the other hybrids' 5 to 16% too wide. Oxides' gaps may be further off.", "relaxation_energies": "Missed. 20 were too large by 0.17 eV on average (53% of the measured mean), as an offset and not a factor, and the other hybrids' were larger still. In GaN about 0.07 eV of that comes from how the measured ones are defined. Changes within a host were good to 28%, and those over 0.1 eV had the right sign in 96% of pairs. Ten phonon energies were 37% too low, largely as they leave out the ions beyond the cell.", "light": "Missed. All 16 energies were too low, by 0.45 eV on average (17%; DD-r²SCAN's missed by 12% and HISS's by 11%) and by up to 1.3 in ZnO, though changes over 0.2 eV within a host all had the right sign. Ten widths in GaN were within 11% on average, but their order was unreliable.", "cross_sections": "Missed badly. 30 of 44 got a value. The 16 that release under three times their relaxation energy were off by a median factor of 10, and by up to 10⁵. The other 14 were off by a median factor of about 6,000, and by up to 10¹⁰ or more, nearly all too low, as were all 7 at attractive centres.", "barriers": "Missed. The cross-sections' own had a value for only 11, which missed by 0.02 eV on average, or as much as their size. Of the 16 classical barriers on the curves, 8 were under 0.1 eV, and the rest were 0.12 to 2.3 eV. So a high barrier or a small cross-section here doesn't show that the real capture is slow."}, "known_error": "A random sample, of 69 levels of 25 defects, was repeated in HSE06 in a cell about twice as large, at one k-point. In gaps over 2 eV the levels moved by 0.3% of the gap on average, the relaxation energies by 1.5% of their mean and the barriers by 5% of theirs. In narrower gaps those were 1.3%, 7% and 27%, the last mostly in a few cases. Cross-sections typically moved under twofold, but at worst by over 10⁵ (in Ge). By the later, fuller set of those repeats, about one in nine distances between the minima, and one in seven Huang–Rhys factors, moved by 10% or more. Searching 26 crossings in all coordinates changed their barriers by about 20% of their mean, and lowered 5 by over 0.1 eV. In a small cell, VASP's HSE06 repeated 172 sums of the two relaxation energies to 0.3% of their mean in the wider gaps, and to 0.5% in the narrower. In one more it ended in another electronic state, and was 55% higher. A barrier that rests on an extended curve is rough. Searching 61 defects again, with three times the random moves, found a lower state at 7 of their 183 stable charges (4%).", "definitions": "Q is the mass-weighted distance along the straight line from the higher charge's minimum (x = 0) to the lower's (x = 1). A charge's relaxation energy is its energy at the other's structure above its own minimum. Its phonon energy is from the cell's curvature along Q about that minimum, and its Huang–Rhys factor counts the phonons in its relaxation. A barrier on the curves is the least classical energy at which the two states meet, with the carrier at its band's edge. Tunnelling or a crossing off the line can make a real activation energy far lower, and a repulsive centre's field adds to it. Marcus's is (released − λ)²/4λ, for the mean relaxation energy λ, where the two are within twofold. A capture is inverted if it releases more than the final charge's relaxation energy. Light's energies are vertical ones, between the level and that band's edge. They're given where they lie in the gap and both charges keep the carrier on the defect, and don't show that it glows. A width is at half height, for a Gaussian. It takes one vibration along the line for all those in the cell, and so is narrower than they would give wherever soft and stiff ones both take part. A cross-section is for direct capture by many phonons alone, into one final structure, and is the coefficient over √(3kT/m), with the density-of-states mass. It leaves out capture through excited or hydrogen-like states, other vibrations, Auger capture and light, so a real one can be far larger. The carrier is taken to be in its band, though many oxides trap holes by themselves. A host's atom between the sites, with an empty site beside it, has sometimes just swung aside by about 1 Å, with its bonds whole. A small v is a vacancy.", "notes_with_values_in_HSE06_unless_they_name_another_method": ["In this host HSE06 traps a hole with no defect, about 0.35 eV from its band's edge. So a defect binds one only by as much as its level is deeper than that.", "Some of these results are doubtful; see the notes after them."], "band_gap_eV": {"HSE06": 5.62, "DD-r²SCAN": 6.33, "HISS": 6.49, "r²SCAN": 4.47}, "level_above_valence_band_eV": {"HSE06": 1.03, "DD-r²SCAN": 1.39, "HISS": 1.5, "r²SCAN": 0.39}, "distance_between_the_minima_u½Å": {"HSE06": 4.73, "DD-r²SCAN": 4.88, "HISS": 4.98, "r²SCAN": 3.81}, "longest_move_of_an_atom_Å": {"HSE06": 0.62, "DD-r²SCAN": 0.63, "HISS": 0.64, "r²SCAN": 0.49}, "part_of_each_relaxation_energy_from_ions_beyond_the_cell_eV": 0.29, "states": [{"charge": 1, "net_spin_μB": 2, "structure_in_HSE06": "One Si lies 0.92 Å from a 7-fold site of Hf, with 4 O at 1.62 to 1.68 Å. One Al lies 0.31 Å from a 7-fold site of Zr, with 6 O at 1.88 to 2.28 Å. Those two atoms are 3.16 Å apart. Of the host's other atoms, these have drawn together: O–Hf from 3.44 to 2.60 Å.", "relaxation_is_a_rough_one_from_an_extended_curve_in": "HSE06, DD-r²SCAN, HISS and r²SCAN", "relaxation_energy_eV": {"HSE06": 1.52, "DD-r²SCAN": 1.64, "HISS": 1.85, "r²SCAN": 1.24}, "phonon_energy_meV": {"HSE06": 26, "DD-r²SCAN": 25, "HISS": 26, "r²SCAN": 26}, "Huang_Rhys_factor": {"HSE06": 52.0, "DD-r²SCAN": 57.0, "HISS": 63.0, "r²SCAN": 41.0}}, {"charge": 0, "net_spin_μB": 1, "structure_in_HSE06": "One Si lies 0.94 Å from a 7-fold site of Hf, with 4 O at 1.62 to 1.68 Å. One Al lies 0.30 Å from a 7-fold site of Zr, with 6 O at 1.88 to 2.29 Å. Those two atoms are 3.14 Å apart. Of the host's other atoms, these have drawn together: O–Hf from 3.44 to 2.64 Å and Zr–O from 3.23 to 2.52 Å.", "relaxation_energy_eV": {"HSE06": 1.63, "DD-r²SCAN": 1.66, "HISS": 1.73, "r²SCAN": 1.17}, "phonon_energy_meV": {"HSE06": 23, "DD-r²SCAN": 23, "HISS": 24, "r²SCAN": 24}, "Huang_Rhys_factor": {"HSE06": 63.0, "DD-r²SCAN": 63.0, "HISS": 65.0, "r²SCAN": 41.0}}], "electron_capture": {"reaction": "Al_Zr–Si_Hf(+1) + e⁻ → Al_Zr–Si_Hf(0)", "centre": "attractive", "energy_released_eV": {"HSE06": 4.59, "DD-r²SCAN": 4.94, "HISS": 4.99, "r²SCAN": 4.07}, "barrier_rests_on_an_extended_curve_in": "HSE06, DD-r²SCAN, HISS and r²SCAN", "barrier_on_the_curves_eV": {"r²SCAN": "over 2.5"}, "Marcus's_barrier_eV": {"HSE06": 1.44, "DD-r²SCAN": 1.64, "HISS": 1.43, "r²SCAN": 1.7}, "emitted_light_eV": {"HSE06": 2.96, "DD-r²SCAN": 3.28, "HISS": 3.26, "r²SCAN": 2.9}, "its_width_at_0_K_eV": {"HSE06": 0.55, "DD-r²SCAN": 0.54, "HISS": 0.55, "r²SCAN": 0.42}, "doubts_on_the_cross_section": "An attractive centre often captures much faster through its hydrogen-like states.", "direct_multiphonon_cross_section_at_300_K_cm²": {"HSE06": "under 1e-24", "DD-r²SCAN": "under 1e-24", "HISS": "under 1e-24", "r²SCAN": "under 1e-24"}, "in_HSE06": {"coupling_eV_per_u½Å": 0.016, "coupling_taken_at": "Al_Zr–Si_Hf(+1)", "Sommerfeld_factor_at_300_K": 9.2}}, "hole_capture": {"reaction": "Al_Zr–Si_Hf(0) + h⁺ → Al_Zr–Si_Hf(+1)", "centre": "neutral", "energy_released_eV": {"HSE06": 1.03, "DD-r²SCAN": 1.39, "HISS": 1.5, "r²SCAN": 0.39}, "barrier_rests_on_an_extended_curve_in": "HSE06, DD-r²SCAN, HISS and r²SCAN", "barrier_on_the_curves_eV": {"HSE06": 0.05, "DD-r²SCAN": 0.01, "HISS": 0.02}, "Marcus's_barrier_eV": {"HSE06": 0.05, "DD-r²SCAN": 0.01, "HISS": 0.01, "r²SCAN": 0.14}, "absorbed_light_that_frees_the_carrier_eV": {"HSE06": 2.66, "DD-r²SCAN": 3.05, "HISS": 3.24, "r²SCAN": 1.57}, "direct_multiphonon_cross_section_at_300_K_cm²": {"HSE06": 3.7e-15, "DD-r²SCAN": 1.4e-14, "HISS": 1.1e-14, "r²SCAN": 4.7e-17}, "its_range_among_the_hybrids_in_decades": 0.6, "in_HSE06": {"coupling_eV_per_u½Å": 0.018, "coupling_taken_at": "Al_Zr–Si_Hf(+1)", "Sommerfeld_factor_at_300_K": 1.0, "coefficient_at_300_K_cm³_per_s": 2.7e-08, "cross_section_cm²": {"150 K": 3e-15, "450 K": 3.8e-15}, "its_activation_energy_near_300_K_eV": 0.01}}, "agreement_between_methods": {"the_level_lies": {"in the gap's lower half": "HSE06, DD-r²SCAN, HISS and r²SCAN"}, "the_lower_barrier_on_the_curves_is": {"the hole's": "HSE06, DD-r²SCAN, HISS and r²SCAN"}, "the_electron's_capture_is": {"inverted": "HSE06, DD-r²SCAN, HISS and r²SCAN"}, "the_hole's_capture_is": {"not inverted": "HSE06, DD-r²SCAN, HISS and r²SCAN"}, "range_of_λ_among_the_hybrids_as_percent_of_its_mean": 13}, "atoms_in_HSE06": {"orbital_that_takes_the_carrier": "By Löwdin's projections at x = 0.5 and one k-point, which can make like atoms differ, it has 50% on O10 (mostly p) and 28% on O12 (mostly p), and 37% on the half of the atoms that is furthest from the defect.", "bonds_and_near_distances_that_change_most_Å_from_+1_to_0": ["Zr1–O10 3.311 → 2.520", "O10–O12 2.25 → 2.70", "Hf2–O13 2.385 → 2.563", "Zr2–O14 2.242 → 2.388", "Hf1–O1 2.418 → 2.311", "Zr1–O6 2.180 → 2.286", "Hf3–O15 2.132 → 2.236"], "columns": "atom | place at x = 0, in Å from the defect's middle | move to x = 1, in Å | moments at x = 0 and 1, in μB | Bader charges likewise", "nearest_atoms": ["Si1 | 1.25 0.20 0.94 | -0.04 0.00 0.01 | 0.01 0.00 | 3.29 3.29", "Al1 | -1.25 -0.20 -0.94 | -0.01 0.00 0.00 | 0.00 0.00 | 2.59 2.59", "O1 | 1.20 -1.41 0.83 | -0.12 0.01 0.04 | 0.02 0.00 | -1.56 -1.56", "O2 | 2.55 0.94 0.25 | -0.04 -0.02 0.00 | 0.01 0.00 | -1.54 -1.55", "O3 | 0.73 0.88 2.37 | -0.01 0.01 0.01 | 0.00 0.00 | -1.56 -1.56", "O4 | 0.06 0.88 -0.02 | -0.02 0.01 0.00 | 0.00 0.00 | -1.60 -1.60", "O5 | -2.74 -1.06 -1.71 | 0.01 -0.01 -0.02 | 0.00 0.00 | -1.45 -1.45", "O6 | -0.15 -1.55 -1.72 | 0.02 0.04 0.02 | 0.00 0.00 | -1.48 -1.48", "O7 | -1.59 -1.05 0.73 | -0.04 0.00 -0.01 | 0.00 0.00 | -1.48 -1.48", "O8 | -1.88 1.15 -2.20 | -0.01 0.00 -0.01 | 0.00 0.00 | -1.48 -1.48", "O9 | -2.39 1.33 0.30 | -0.01 0.01 0.01 | 0.00 0.00 | -1.40 -1.40", "O10 | 4.02 -1.12 0.69 | -0.40 -0.33 -0.34 | 0.63 0.00 | -0.92 -1.32", "Zr1 | 1.62 -2.62 -1.04 | 0.12 0.06 0.12 | 0.00 0.00 | 2.75 2.76", "Hf1 | -0.73 -2.67 1.56 | -0.01 0.01 0.00 | 0.00 0.00 | 2.78 2.78", "Hf2 | -0.67 -2.65 -3.48 | 0.05 0.05 0.08 | 0.00 0.00 | 2.79 2.78", "Zr2 | 4.31 -0.04 -1.10 | -0.07 -0.09 0.06 | 0.00 0.00 | 2.75 2.74", "O11 | 2.96 -3.67 0.27 | -0.04 -0.18 -0.02 | 0.00 0.00 | -1.39 -1.37", "Hf3 | 4.58 -2.85 1.54 | -0.02 0.10 -0.09 | 0.00 0.00 | 2.76 2.76", "O12 | 6.21 -1.63 0.69 | 0.08 -0.03 -0.02 | 0.29 0.00 | -1.22 -1.38", "O13 | -2.33 -3.74 -4.80 | -0.06 -0.06 -0.02 | 0.00 0.00 | -1.38 -1.38", "O14 | 5.88 0.99 -2.31 | 0.02 0.02 -0.01 | 0.00 0.00 | -1.38 -1.38", "O15 | 5.84 -4.09 2.75 | 0.00 0.02 -0.01 | 0.00 0.00 | -1.39 -1.40", "O16 | -1.63 -6.12 -4.30 | 0.04 0.00 0.01 | 0.01 0.00 | -1.37 -1.37"]}, "curves_in_HSE06": {"columns": "x | Q in u½Å | the cell's energy in eV above its own minimum, of Al_Zr–Si_Hf(+1) | of Al_Zr–Si_Hf(0). Brackets mark a point that the curve leaves out, as one charge's electrons are changing their state there or before it, and a dash one that wasn't obtained.", "points": ["-1.13 | -5.32 | 2.588 | –", "-0.83 | -3.93 | 1.400 | –", "-0.56 | -2.63 | 0.613 | –", "-0.29 | -1.38 | 0.163 | (1.560)", "0.00 | 0.00 | 0.000 | 1.348", "0.17 | 0.79 | 0.046 | 0.907", "0.33 | 1.58 | 0.175 | 0.563", "0.50 | 2.36 | 0.367 | 0.310", "0.67 | 3.15 | 0.602 | 0.137", "0.83 | 3.94 | (0.854) | 0.035", "1.00 | 4.73 | (1.067) | 0.000", "1.34 | 6.32 | (1.241) | 0.180", "1.59 | 7.52 | – | 0.694", "1.78 | 8.41 | – | 1.488", "1.94 | 9.19 | – | 2.696"]}, "host_crystal": {"primitive_cell_Å": ["0.0000 5.0511 0.0000", "-0.0077 0.0000 5.0781", "5.2654 0.0000 -0.0080"], "supercell_matrix": [[-2, 1, -1], [1, -2, -1], [-1, -2, 1]], "nearest_image_Å": 12.5, "means_over_directions_in_r²SCAN": {"optical_permittivity": 4.88, "static_permittivity": 23.6, "mean_longitudinal_optical_phonon_meV": 83}, "masses_of_one_band_and_valley_in_HSE06": {"electron": {"density_of_states": 1.8, "harmonic_mean": 1.8}, "hole": {"density_of_states": 2.5, "harmonic_mean": 1.7}}}, "notes_on_the_results": {"notes_with_values_in_HSE06_unless_they_name_another_method": ["The search for starts, in HSE06 or r²SCAN, met a state well under its own lowest Al_Zr–Si_Hf(+1), at this charge or another, in which the host had rearranged further or another defect had formed. That state wasn't taken as a start.", "This Al_Zr–Si_Hf(0) lies 0.06 eV above the lowest that was found at that charge. The level between the two charges' lowest states is at 0.97 eV from the valence band's edge.", "The search for starts, in HSE06 or r²SCAN, met a state well under its own lowest Al_Zr–Si_Hf(0), at this charge or another, in which the host had rearranged further or another defect had formed. That state wasn't taken as a start.", "In HSE06, DD-r²SCAN and HISS an atom moves by over 0.6 Å, so one straight vibration describes the change only roughly.", "In r²SCAN the carrier changes its orbital on the defect between the minima. The curves keep to one orbital, so barriers beyond that change are less sure."]}, "run_times": ["HSE06 relaxation and search for lower electronic states in our DFT code, 3 runs (144 atoms): 38 to 48 s each on one H100.", "HSE06 in our DFT code: both charges' relaxations, the points of both curves, and the searches for lower electronic states (144 atoms): 272 s on one H100.", "HSE06 relaxation of the perfect supercell, and band edges in the primitive cell, in our DFT code (144 atoms): 24 s on one H200.", "HSE06 electron–phonon couplings with the band edges in our DFT code (144 atoms): 101 s on one H100.", "DD-r²SCAN in our DFT code: both charges' relaxations, the points of both curves, and the searches for lower electronic states (144 atoms): 364 s on one H100.", "DD-r²SCAN relaxation of the perfect supercell, and band edges in the primitive cell, in our DFT code (144 atoms): 24 s on one H200.", "HISS in our DFT code: both charges' relaxations, the points of both curves, and the searches for lower electronic states (144 atoms): 585 s on one H100.", "HISS relaxation of the perfect supercell, and band edges in the primitive cell, in our DFT code (144 atoms): 34 s on one H200.", "r²SCAN in our DFT code: both charges' relaxations, the points of both curves, and the searches for lower electronic states (144 atoms): 1,254 s on 32 vCPUs (Intel Xeon 6975P-C).", "r²SCAN relaxation of the perfect supercell, and band edges in the primitive cell, in our DFT code (144 atoms): 17 s on 32 vCPUs (AMD EPYC)."]}